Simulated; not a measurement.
{"formula": "Cu5Zn", "space_group": "Cmmm", "property": "electric field gradients and quadrupole couplings", "method": {"name": "r²SCAN", "program": "dft", "known_error": "In our tests on 74 crystals, 83 quadrupole couplings of various elements lay typically 10% from the measured ones, and within 25% four times in five, though small ones can be far off."}, "notes": ["The gradients are for atoms at rest. Vzz is the tensor's principal value of largest size. A coupling is the size of eQVzz/h, for the isotope's tabulated quadrupole moment Q (Stone, IAEA, INDC(NDS)-0833, 2021). A site's number counts its element's sites in the structure's order."], "caution": "Some of these results are doubtful; see the notes after them.", "values": {"sites": {"Cu1": {"Vzz_1e21_V_per_m2": -1.85, "asymmetry": 0.02, "Vzz_axis": "along b", "isotope": "63Cu", "quadrupole_coupling_size_MHz": 9.82, "highest_NQR_line_MHz": 4.91}, "Cu2": {"Vzz_1e21_V_per_m2": -0.88, "asymmetry": 0.02, "Vzz_axis": "along a", "isotope": "63Cu", "quadrupole_coupling_size_MHz": 4.68, "highest_NQR_line_MHz": 2.34}, "Cu3": {"Vzz_1e21_V_per_m2": -1.01, "asymmetry": 0.03, "Vzz_axis": "along c", "isotope": "63Cu", "quadrupole_coupling_size_MHz": 5.39, "highest_NQR_line_MHz": 2.7}, "Zn": {"Vzz_1e21_V_per_m2": -0.03}}}, "structure": {"cell": {"a": 3.574, "b": 10.871, "c": 3.63}, "sites": [["Cu", "2a", 0, 0, 0], ["Cu", "4i", 0, 0.3317, 0], ["Cu", "4j", 0, 0.1676, 0.5], ["Zn", "2c", 0.5, 0, 0.5]], "relaxed_in": "r²SCAN", "starting_structure": "a calculated one from the Alexandria database"}, "ground_state": {"method": "r²SCAN", "program": "dft", "energy_above_hull_meV_per_atom": 3, "magnetic_order": "none"}, "notes_on_the_results": {"notes": ["By Löwdin's projections, Cu1's d orbitals hold 9.81 electrons, and dxy + dx²−y² − (dxz + dyz)/2 − dz² is −0.01, with z along the axis of Vzz; Cu2's d orbitals hold 9.81 electrons, and dxy + dx²−y² − (dxz + dyz)/2 − dz² is 0.00, with z along the axis of Vzz; Cu3's d orbitals hold 9.81 electrons, and dxy + dx²−y² − (dxz + dyz)/2 − dz² is 0.00, with z along the axis of Vzz. These counts move charge from anions to cations, so they compare only between sites with like neighbours, and to about 0.03 electron. A positive imbalance makes Vzz more positive, but uneven p orbitals, which aren't counted, often outweigh it.", "At Zn, a coarser mesh of k-points may change the gradient by up to a quarter, or by 0.04 × 10²¹ V/m² where it is small.", "At Zn the asymmetry comes out as 0.86, and 67Zn's coupling and highest NQR line as 0.084 and 0.023 MHz. Only Vzz is given as a value, and it shows only that the gradient is near zero, since in a metal so small a one may be mostly the k-mesh's noise.", "Where the asymmetry is near 1, Vzz's sign and axis say little."]}, "run_times": {"this_property": ["r²SCAN single point with electric field gradients (6 atoms, 5,760 k-points): 28 s on 16 vCPUs (AMD EPYC).", "r²SCAN single point with electric field gradients (6 atoms, 2,700 k-points): 37 s on 4 vCPUs (AMD EPYC).", "r²SCAN single point (6 atoms, 1,344 k-points): 26 s on 4 vCPUs (AMD EPYC).", "Together these used 12 vCPU-minutes."]}}